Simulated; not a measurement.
{"formula": "HfZnIn2", "space_group": "P4/mmm", "property": "electric field gradients and quadrupole couplings", "method": {"name": "r²SCAN", "program": "dft", "known_error": "In our tests on 74 crystals, 83 quadrupole couplings of various elements lay typically 10% from the measured ones, and within 25% four times in five, though small ones can be far off."}, "notes": ["The gradients are for atoms at rest. Vzz is the tensor's principal value of largest size. A coupling is the size of eQVzz/h, for the isotope's tabulated quadrupole moment Q (Stone, IAEA, INDC(NDS)-0833, 2021).", "Spin–orbit coupling is left out, which can move the gradients at and beside Hf and In. In our tests it moved some heavy elements' by next to nothing, and Bi's in Bi₂Se₃ by over half."], "caution": "Some of these results are doubtful; see the notes after them.", "structure": {"cell": {"a": 4.299, "c": 4.264}, "sites": [["Hf", "1a", 0, 0, 0], ["Zn", "1c", 0.5, 0.5, 0], ["In", "2e", 0, 0.5, 0.5]], "relaxed_in": "r²SCAN", "starting_structure": "a calculated one from the Alexandria database"}, "values": {"sites": {"Hf": {"Vzz_1e21_V_per_m2": 1.47, "asymmetry": 0.0, "isotope": "177Hf", "quadrupole_coupling_size_MHz": 119, "highest_NQR_line_MHz": 25.6}, "Zn": {"Vzz_1e21_V_per_m2": 4.83, "asymmetry": 0.0, "isotope": "67Zn", "quadrupole_coupling_size_MHz": 14.2, "highest_NQR_line_MHz": 4.27}, "In": {"Vzz_1e21_V_per_m2": 14.6, "asymmetry": 0.19, "Vzz_axis": "at right angles to c", "isotope": "115In", "quadrupole_coupling_size_MHz": 273, "highest_NQR_line_MHz": 45.4}}}, "ground_state": {"method": "r²SCAN", "program": "dft", "energy_above_hull_meV_per_atom": 35, "magnetic_order": "none"}, "notes_on_the_results": {"notes": ["By Löwdin's projections, In's p orbital along the axis of Vzz holds 0.70 electrons, and the two across it 0.88 each on average. These counts move charge from anions to cations, so they compare only between sites with like neighbours, and to about 0.03 electron. In our tests an imbalance of under 0.2 electron followed the gradient poorly.", "At Hf and Zn, a coarser mesh of k-points may change the gradient by up to a quarter, or by 0.04 × 10²¹ V/m² where it is small."]}, "run_times": {"this_property": ["r²SCAN single point with electric field gradients (4 atoms, 12,168 k-points): 13 s on 16 vCPUs (AMD EPYC).", "r²SCAN single point with electric field gradients (4 atoms, 5,096 k-points): 38 s on 4 vCPUs (Intel Xeon).", "r²SCAN single point (4 atoms, 2,662 k-points): 17 s on 4 vCPUs (AMD EPYC).", "Together these used 7.1 vCPU-minutes."]}}